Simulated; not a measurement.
{"formula": "SrCuSi4O10", "space_group": "P4/ncc", "property": "magnetic ground state among collinear orders", "method": {"name": "r²SCAN+U (U = 3 eV on Cu)", "program": "dft", "known_error": "It can choose the wrong order, or give one to a crystal that really has none, and on three antiferromagnets of divalent Cu in our tests, r²SCAN with a U made the strongest coupling 1.3 to 1.9 times the measured one. Its competing phases and elements may have used one too. Put on one zero, their energies agreed within 0.13 meV per atom in nine of ten, but about one magnetic run in fifty ended in another state."}, "notes": ["The moments are spins alone, and a site's is that within a sphere whose radius is about 0.4 of its atom's shortest bond.", "A label such as O3 counts that element's sites, in the structure's order.", "This is the lowest state found from nine collinear starts.", "In our tests on ten oxides and oxychlorides of divalent Cu, the gap in r²SCAN with a U missed measured ones by 0.4 eV on average, and was from 1.0 too narrow to 0.4 too wide."], "caution": "Some of these results are doubtful; see the notes after them.", "values": {"magnetic_order": "ferromagnetic", "kind_of_order_is_decided_in_this_method": false, "net_moment_μB_per_formula_unit": 1.0, "magnetisation_T": 0.055, "site_moments_μB": {"Cu": 0.74, "O3": 0.05}}, "structure": {"origin_choice": 2, "cell": {"a": 7.386, "c": 15.656}, "sites": [["Sr", "4b", 0.75, 0.25, 0], ["Cu", "4c", 0.25, 0.25, 0.0885], ["Si", "16g", 0.0081, 0.0693, 0.3496], ["O", "8f", 0.5342, 0.4658, 0.25], ["O", "16g", -0.001, 0.2131, 0.8695], ["O", "16g", 0.0156, 0.1353, 0.0863]], "relaxed_in": "r²SCAN+U (U = 3 eV on Cu)", "starting_structure": "a measured one from the Crystallography Open Database"}, "ground_state": {"method": "r²SCAN+U", "program": "dft", "energy_above_hull_meV_per_atom": 0}, "notes_on_the_results": {"notes": ["The lowest orders that were compared lie within 1 meV per magnetic atom of each other, so in this method the crystal would order only below about 10 K, if at all, unless other pairs of spins couple more strongly.", "The magnetic order is undecided, since the lowest states are too close to rank with confidence. One of them has opposed spins and no net moment, and the values are for another.", "The electrons with a U may settle in several states, and this is the lowest that a search found in this cell."]}}